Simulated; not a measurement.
{"formula": "Si2ON2", "space_group": "Cmc2_1", "property": "point defect", "of": {"defect": "Ni on Si's site"}, "method": {"name": "HSE06 supercell at one k-point, with the atoms relaxed from where r²SCAN left them after a search in PBEsol, and corrected for its size, with r²SCAN's changes of energy in a larger supercell of 160 atoms", "program": "VASP 6.6.1, with our DFT code for the band gap and the permittivities, and pydefect 0.10.1 for the correction", "known_error": "Twelve levels of V to Ni in five semiconductors, none an oxide or halide, lay 0.2 eV too near the valence band on average and up to 0.75; those tests had no larger supercell and no relaxation in the hybrid. This method failed a later check on 3d metals on a host atom's site, though it would have passed without the cases in Ge. It missed 10 of 29 measured levels, and we allowed at most a fifth. With each missed one put at a band edge, it was off by 22% of the gap on average, and a guess of mid-gap by 22%. That leaves out 16 more, which it hadn't settled or hadn't been run for. Of the 14 in hosts other than Ge it missed 1, and was off by 9%, against that guess's 22%."}, "notes": ["Charges from +2 to −4 were calculated, in a supercell of 80 atoms whose images lie 10.5 Å apart. There, at one mean-value k-point, away from Γ, VASP relaxed 56 defect structures with PBEsol, and then, with r²SCAN, the best at each charge that the defect held. A relaxation stops, often at its first step in the second functional, once it is predicted to gain under 4 meV more in the first or 8 meV in the second, and that gain is counted. One that runs out of steps may have up to 50 meV left. The size correction (after Kumagai and Oba) uses a static permittivity of 5.3 to 6.4 by axis.", "Only the nearest neighbours are listed, so longer bonds may be left out.", "The remaining notes are on the crystal's structure and ground state.", "The gap in r²SCAN is typically 20 to 30% too narrow, by our tests."], "caution": "Some of these results are doubtful; see the notes after them.", "values": {"host_band_gap_eV": 6.59, "stable_charges": [1, 0, -1, -2], "further_charges_may_be_stable": true, "transition_levels": [{"charges": "+1/0", "above_valence_band_eV": 0.46, "below_conduction_band_eV": 6.13}, {"charges": "0/-1", "above_valence_band_eV": 1.1, "below_conduction_band_eV": 5.48}, {"charges": "-1/-2", "above_valence_band_eV": 3.34, "below_conduction_band_eV": 3.25}], "capture_of_a_carrier": {"charge_before": -2, "captures": "hole", "zero_phonon_line_eV": 3.34, "relaxation_energy_eV": 0.9, "mean_phonon_energy_meV": 94, "huang_rhys_factor": 9.6, "classical_barrier_to_nonradiative_capture_eV": 1.65, "emission_peak_if_radiative_eV": 2.44, "emission_width_at_300_K_eV": 0.7}}, "structure": {"cell": {"a": 8.885, "b": 5.501, "c": 4.856}, "sites": [["Si", "8b", 0.1768, 0.1506, 0], ["O", "4a", 0, 0.2108, 0.0513], ["N", "8b", 0.2183, 0.1241, 0.6552]], "relaxed_in": "r²SCAN", "starting_structure": "a measured one from the Crystallography Open Database"}, "ground_state": {"method": "r²SCAN", "program": "our DFT code", "energy_above_hull_meV_per_atom": 0, "magnetic_order": "none"}, "notes_on_the_results": {"notes": ["VASP then relaxed the perfect cell and eight of the defect's structures in HSE06, on the same lattice. The perfect cell's atoms moved by up to 0.03 Å, which gained 0.02 eV, and the defect's structures were given the same moves beforehand. The valence-band top is the perfect cell's highest level, moved by r²SCAN's step from its k-point to the true top. The gap of 6.59 eV is HSE06's by our DFT code on r²SCAN's structure, less the 0.02 eV by which relaxing narrowed it at the cell's k-point.", "With r²SCAN, VASP also relaxed the states that are stable or nearly so in a larger supercell, of 160 atoms whose images lie 13.2 Å apart, and corrected them likewise. That changed their energies by −0.06 eV at +1, −0.04 eV at 0, −0.06 eV at −1, −0.14 eV at −2 and −0.18 eV at −3. HSE06 wasn't run in that cell, and its energies at those charges are given the same changes.", "As the Fermi level rises through the gap, the defect's charge goes from +1 to 0, then −1, then −2. (+1/0) lies 0.46 eV above the valence-band top and 6.13 eV below the conduction-band bottom. (0/−1) lies 1.10 eV above the valence-band top and 5.48 eV below the conduction-band bottom. (−1/−2) lies 3.34 eV above the valence-band top and 3.25 eV below the conduction-band bottom.", "Counting from the valence-band top, the study from r²SCAN's energies, in HSE06's gap of 6.61 eV on r²SCAN's structure, has (+1/0) at 0.64 eV; (0/−1) at 1.54 eV; (−1/−2) at 3.77 eV; (−2/−3) at 6.47 eV.", "At a charge of −2, with two unpaired electrons and 90% of the atoms' spin on one Ni, it has 1 O at 1.87 Å and 3 N at 1.92 to 1.95 Å, where Si had 1 O at 1.62 Å and 3 N at 1.72 Å. At a charge of −1, with three unpaired electrons and 74% of the atoms' spin on one Ni, it has 1 O at 1.78 Å and 3 N at 1.87 Å, where Si had 1 O at 1.62 Å and 3 N at 1.72 Å. At a charge of 0, with four unpaired electrons and 58% of the atoms' spin on one Ni, it has 1 O at 1.77 Å and 3 N at 1.83 to 1.90 Å, where Si had 1 O at 1.62 Å and 3 N at 1.72 Å. At a charge of +1, with five unpaired electrons and 46% of the atoms' spin on one Ni, it has 1 O at 1.75 Å and 3 N at 1.85 to 1.89 Å, where Si had 1 O at 1.62 Å and 3 N at 1.72 Å.", "At a charge of +2 the run of a structure that isn't among the stable ones in r²SCAN didn't finish soundly, and is left out.", "The defect's own relaxation in HSE06 gained 0.06 eV at +2, 0.06 eV at +1, 0.07 eV at 0, 0.01 eV at −1, 0.01 eV at −2, 0.04 eV at −3 and 0.04 eV at −4.", "At a charge of −2 the defect can capture a hole from the valence-band top, which frees 3.34 eV. The atoms then move, by 2.2 amu^½ Å in mass-weighted distance, and give 0.90 eV to phonons, so the emission peaks at 2.44 eV. Of that relaxation, 0.29 eV is the correction for the cell's size, mostly for the ions' polarisation beyond it. The motion and its forces are only those within the cell. By the forces that set off that motion, the phonons' mean energy is 94 meV, and so the Huang–Rhys factor is 9.6. That makes the band 0.69 eV wide at half its height in the cold, and 0.70 eV at 300 K. The two states' parabolas cross 1.6 eV up, which is the classical barrier to capture without light. Any error in HSE06's gap passes into these energies. Stiff modes rule the phonons' mean energy, so the Huang–Rhys factor is a lower bound. This isn't the light of a transition within Ni's own d or f shells, which wasn't calculated. In our one test, HSE06 put the emission of C in GaN 0.6 eV too low.", "Where Ni has a partly filled d or f shell, its levels are less sure, since its starting structures and spins come from semilocal functionals, and a hybrid too can misplace such a shell. At a charge of +2 a state with two unpaired electrons lay lowest in PBEsol, but had some of its charge in a band. So the one that was kept, with no unpaired electrons, may be an excited state, and that charge more stable than it seems.", "In r²SCAN another spin lay about as low at a charge of +1 and 0. The hybrid may not have been run with that spin, so such a charge may be more stable than it seems here.", "HSE06 often makes so wide a gap too narrow, by a few tenths of an eV or, in the widest, by over 2 eV, so levels may lie further from one edge or both than is given, and one just inside the true gap may be missed.", "The functionals r²SCAN and HSE06 agree that this defect can turn positive (a donor level) or negative (an acceptor level), but not on its charges: in r²SCAN it is stable at a charge of +1, 0, −1, −2 and −3; in HSE06 at +1, 0, −1 and −2. A level counts here however deep it is, and needn't dope the crystal. Further charges may be stable in each. Of the levels that can be compared, (0/−1) differs most: r²SCAN and HSE06 put it 23% and 17% of the way up their gaps, and differ by 6% of the gap. These results aren't independent: the hybrid starts from r²SCAN's structures and spins and tries no other charge, and r²SCAN takes HSE06's band edges. The defect wasn't calculated in DD-RSH-CAM.", "Across a series of dopants on Si's site in this crystal, r²SCAN, HSE06 and DD-RSH-CAM mostly agree on the trend of the levels that all three give as values. Among 9 dopants, 36 pairs of those levels have the same charges and lie at least 5% of the gap apart in some functional, and all three put 34 of these pairs in the same order. That leaves out any level that one of them doesn't settle, on which they may agree less. On whether a dopant can turn positive, negative, both or neither anywhere in the gap, they agree for 6 of the 7 whose stable charges all three give."]}, "run_times": {"this_property": ["Our DFT code, r²SCAN single point (10 atoms, 72 k-points): 4 s on 4 vCPUs (AMD EPYC).", "Our DFT code, HSE06 single point with band energies (10 atoms, 60 k-points, bands at 2 k-points): 28 s on 16 vCPUs (AMD EPYC).", "Our DFT code, r²SCAN single point with band energies (10 atoms, 180 k-points, bands at 4 k-points): 5 s on 4 vCPUs (AMD EPYC).", "Our DFT code, r²SCAN DFPT Γ-point phonons, permittivity and Born charges with their ground state (10 atoms, 72 k-points, further k-points of its own for the field's response): 14 s on 16 vCPUs (AMD EPYC).", "pydefect, finite-size charge corrections, 63 runs: 1 to 3 s each on 4 vCPUs, summing to 2.5 min.", "Its runs, timed or not, include those on the perfect crystal, and the semilocal search for the defect's structures."]}}